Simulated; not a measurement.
{"formula": "MgMn2Si4O12", "space_group": "C2", "property": "band gap", "method": {"name": "HSE06, without phonons or spin–orbit coupling", "program": "dft", "known_error": "In our tests on 44 magnetic insulators of 3d metals, HSE06 missed the measured gap, mostly an edge of absorption, by 0.7 eV on average, and was usually too wide."}, "notes": ["The least direct gap is taken within one spin.", "HSE06's band edges were sought on its k-mesh, at points where the ground state's bands lie at or near their edges, and where its own levels pointed to a narrower gap. So a place that symmetry doesn't fix is usually taken from those bands, and is only rough.", "Excitations within a partly filled d shell can absorb light far below this gap.", "Coordinates of k are in the reciprocal axes of the conventional cell.", "The remaining notes are on the crystal's structure and ground state.", "r²SCAN+U can choose the wrong magnetic order, or give one to a crystal that really has none."], "caution": "The crystal's structure or ground state is in some doubt; see the notes after the results.", "values": {"band_gap_eV": 2.99, "gap_type": "indirect", "valence_top_at": "near k = (0.99, 0, −0.23)", "conduction_bottom_at": "zone-boundary point k = (0, 0, 0.5)", "least_direct_gap_eV": 3.31, "least_direct_gap_at": "near k = (0.02, 0, 0.16)", "sizes_of_the_largest_moments_within_atomic_spheres_μB": {"Mn": 3.33}}, "structure": {"cell": {"a": 9.511, "b": 8.487, "c": 5.39, "beta": 108.12}, "sites": [["Mg", "2a", 0, -0.0006, 0], ["Mn", "2a", 0, 0.3727, 0], ["Mn", "2b", 0, 0.1908, 0.5], ["Si", "4c", 0.1986, 0.6876, 0.9718], ["Si", "4c", 0.2007, 0.8644, 0.4788], ["O", "4c", 0.1197, 0.1887, 0.9275], ["O", "4c", 0.1215, 0.0347, 0.4082], ["O", "4c", 0.1213, 0.3521, 0.4207], ["O", "4c", 0.1379, 0.7788, 0.6935], ["O", "4c", 0.1392, 0.7923, 0.1771], ["O", "4c", 0.1436, 0.5108, 0.9632]], "relaxed_in": "r²SCAN+U (U = 1.7 eV on Mn)", "starting_structure": "a calculated one from the Materials Project"}, "ground_state": {"method": "r²SCAN+U", "program": "dft", "energy_above_hull_meV_per_atom": 59, "band_gap_eV": 1.38, "magnetic_order": "ferrimagnetic"}, "notes_on_the_results": {"notes": ["Both edges belong to the spin of the positive moments.", "The remaining notes are on the crystal's structure and ground state.", "Learned potentials relaxed some other structures of this formula and put them higher, and DFT didn't calculate them, so one may still be lower.", "In rougher runs, whose k-points may differ, another magnetic order lies only 2.3 meV per Mn above the one that is given, and has a gap in r²SCAN+U that is about 0.5 eV wider."]}, "run_times": {"this_property": ["HSE06 single point with band energies (19 atoms, 36 k-points, bands at 7 k-points, spin-polarised): 55 s on 16 vCPUs (AMD EPYC)."]}}